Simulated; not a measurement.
{"formula": "Hf3Ni4Bi4", "space_group": "I-42m", "property": "band gap under pressure", "method": {"name": "r²SCAN, from cells of slightly less and more volume with the shape and atoms relaxed, at 0 K", "program": "dft", "known_error": "In our tests of r²SCAN on nine mostly stiff crystals without moments, the gap's dE/d ln V was on average 1.0 eV from the measured one and its dE/dP 7 meV per GPa, though a soft crystal's error per GPa can be many times that."}, "notes": ["The slopes leave out spin–orbit coupling, which can change them.", "The remaining notes are on the crystal's structure and ground state.", "Without spin–orbit coupling, the gap in r²SCAN of a compound of Pb, Bi or Po can be far wider than the real one, as it is in PbTe and Bi₂Te₃."], "structure": {"cell": {"a": 6.18, "c": 12.161}, "sites": [["Hf", "2a", 0, 0, 0], ["Hf", "4d", 0, 0.5, 0.25], ["Ni", "8i", 0.2339, 0.2339, 0.1305], ["Bi", "4c", 0, 0.5, 0], ["Bi", "4e", 0, 0, 0.2686]], "relaxed_in": "r²SCAN", "starting_structure": "a calculated one from the Open Quantum Materials Database"}, "values": {"gap_slope_with_pressure_meV_per_GPa": 15.2, "gap_slope_with_log_volume_eV": -1.64, "least_direct_gap_slope_with_log_volume_eV": -1.68, "hydrostatic_bulk_modulus_GPa": 108}, "ground_state": {"method": "r²SCAN", "program": "dft", "energy_above_hull_meV_per_atom": 0, "band_gap_eV": 0.52, "band_gap_with_spin_orbit_eV": 0.51, "magnetic_order": "none"}, "notes_on_the_results": {"notes": ["With 2% less and more volume (steps of 0.02 in ln V), and the shape and atoms relaxed, the pressure changes by +2.26 and −2.05 GPa, which is a bulk modulus of 108 GPa. Each 1% of volume changes a by 0.33% and c by 0.34%.", "The r²SCAN gap changes by +32 meV when squeezed and by −34 meV when stretched, so dE/d ln V is −1.64 eV and dE/dP is 15.2 meV per GPa.", "The least direct gap changes by +33 meV when squeezed and by −35 meV when stretched, so its dE/d ln V is −1.68 eV and its dE/dP is 15.6 meV per GPa."]}, "run_times": {"this_property": ["r²SCAN relaxation in a fixed cell, 5 runs (11 atoms, 200 k-points): from 11 s (1 step) to 18 s (3 steps) on 16 vCPUs (AMD EPYC), summing to 70 s.", "r²SCAN single point with band energies, 3 runs (11 atoms, 5×5×5 k-mesh, bands at 33 k-points): 27 to 30 s each on 4 vCPUs (AMD EPYC), summing to 86 s.", "Together these used 24 vCPU-minutes."]}}